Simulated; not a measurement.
{"formula": "SrAg2Al", "space_group": "Pnma", "property": "plasma frequency and Fermi velocity", "method": {"name": "r²SCAN", "program": "The DFT code and BoltzTraP2 26.3.1", "known_error": "In our tests on 28 metals, its plasma frequencies missed the measured ones by 13% in the median and were mostly too high, most of all in the magnets Fe and FeSn, at 1.7 and 2.6 times the measured."}, "notes": ["BoltzTraP2 interpolated the bands from 1710 irreducible k-points. The sums over the Fermi surface are at 300 K, without spin–orbit coupling. The plasma frequency is Drude's, unscreened. All electrons are taken to have one mean free path λ, which isn't calculated. Correlations that make electrons heavier are left out."], "structure": {"cell": {"a": 7.986, "b": 7.223, "c": 6.374}, "sites": [["Sr", "4c", 0.024, 0.25, 0.1477], ["Ag", "8d", 0.1689, 0.0564, 0.5827], ["Al", "4c", 0.3657, 0.25, 0.8475]], "relaxed_in": "r²SCAN", "starting_structure": "a calculated one from the Alexandria database"}, "values": {"plasma_frequency_eV": 2.88, "rms_fermi_velocity_1e5_m_per_s": 4.92, "resistivity_times_mean_free_path_1e-16_ohm_m2": 31.8, "lowest_plasma_frequency_eV": 1.85, "highest_plasma_frequency_eV": 3.73, "resistivity_times_mean_free_path_along_best_axis_1e-16_ohm_m2": 20.4, "resistivity_times_mean_free_path_along_worst_axis_1e-16_ohm_m2": 61.7}, "ground_state": {"method": "r²SCAN", "program": "dft", "energy_above_hull_meV_per_atom": 31, "magnetic_order": "none"}, "notes_on_the_results": {"notes": ["The plasma frequency is 3.73 eV along b, 2.73 along c and 1.85 along a, with a root mean square of 2.88. On their own k-mesh, these sums have 0.30 states per eV and atom at the Fermi level.", "The resistivity times λ is 20.4 × 10⁻¹⁶ Ω m² along b, 34.4 along c and 61.7 along a, with a harmonic mean of 31.8."]}, "run_times": {"this_property": ["r²SCAN single point with band energies, 11 runs (16 atoms, 120 k-points): from 15 s (bands at 45 k-points) to 50 s (bands at 320 k-points) on 16 vCPUs, summing to 6.2 min.", "BoltzTraP2, band interpolation and Boltzmann transport, 5 runs (16 atoms): from 4 s (7 bands, 45 irreducible k-points) to 31 s (10 bands, 1,710 irreducible k-points) on 4 vCPUs (AMD EPYC), summing to 54 s.", "Together these used 1.7 vCPU-hours."]}}